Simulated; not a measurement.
{"formula": "Cu2ZnGeTe2S2", "space_group": "C2", "property": "infrared spectrum", "method": {"name": "r²SCAN, from the harmonic vibrations at Γ and the Born charges", "program": "dft", "known_error": "In our tests of r²SCAN on 200 measured infrared and Raman lines of 41 crystals, half of the frequencies were within 1.6% and nine in ten within 7%, soft ones worst, but no intensity was compared with a measurement."}, "notes": ["By symmetry, the optical modes are 10A + 11B, seen in both Raman and infrared spectra.", "Only a few kinds of bond are examined in naming a mode's motion, so it may also stretch others.", "The lines are at their harmonic, transverse frequencies. Stability away from Γ wasn't calculated. Intensities are areas, averaged over directions and for a mole of the formula as it's written. A relative one has the largest as 100. Brackets give the direction of the field that is absorbed. Only the main shares of the kinetic energy are given.", "The values leave out spin–orbit coupling.", "The remaining notes are on the crystal's structure and ground state.", "r²SCAN puts Cu's and Ag's filled d levels too high, so such a compound's gap is typically 0.6 to 1.1 eV too narrow, and can close."], "caution": "Some of these results are doubtful; see the notes after them.", "values": {"infrared_active_lines": 21, "strongest_line_cm-1": 328, "its_intensity_km_per_mol": 345, "total_intensity_km_per_mol": 1567, "highest_polar_longitudinal_frequency_cm-1": 341, "lines": [{"frequency_cm-1": 66, "symmetry": "A (∥ b)", "relative_intensity": 0, "raman_active": true, "kinetic_energy": "Te 41%, Cu 33%, Zn 18%"}, {"frequency_cm-1": 67, "symmetry": "B (⊥ b)", "relative_intensity": 0, "raman_active": true, "kinetic_energy": "Te 41%, Cu 28%, Zn 19%"}, {"frequency_cm-1": 83, "symmetry": "A (∥ b)", "relative_intensity": 1, "raman_active": true, "kinetic_energy": "Cu 73%"}, {"frequency_cm-1": 93, "symmetry": "B (⊥ b)", "relative_intensity": 2, "raman_active": true, "kinetic_energy": "Cu 33%, Zn 28%, Te 22%"}, {"frequency_cm-1": 96, "symmetry": "A (∥ b)", "relative_intensity": 0, "raman_active": true, "kinetic_energy": "Cu 49%, Te 32%"}, {"frequency_cm-1": 99, "symmetry": "B (⊥ b)", "relative_intensity": 0, "raman_active": true, "kinetic_energy": "Ge 34%, Zn 29%"}, {"frequency_cm-1": 134, "symmetry": "B (⊥ b)", "relative_intensity": 2, "raman_active": true, "kinetic_energy": "Cu 77%, Te 15%"}, {"frequency_cm-1": 148, "symmetry": "A (∥ b)", "relative_intensity": 1, "raman_active": true, "kinetic_energy": "Cu 54%, Te 25%, Zn 18%"}, {"frequency_cm-1": 159, "symmetry": "A (∥ b)", "relative_intensity": 28, "raman_active": true, "kinetic_energy": "Te 53%, Zn 29%, Cu 16%"}, {"frequency_cm-1": 163, "symmetry": "B (⊥ b)", "relative_intensity": 6, "raman_active": true, "kinetic_energy": "Te 55%, Cu 44%"}, {"frequency_cm-1": 165, "symmetry": "A (∥ b)", "relative_intensity": 0, "raman_active": true, "kinetic_energy": "Te 57%, Cu 35%"}, {"frequency_cm-1": 166, "symmetry": "B (⊥ b)", "relative_intensity": 21, "raman_active": true, "kinetic_energy": "Zn 50%, Cu 21%, Te 21%"}, {"frequency_cm-1": 186, "symmetry": "B (⊥ b)", "relative_intensity": 13, "raman_active": true, "kinetic_energy": "Cu 26%, Zn 26%, Te 22%"}, {"frequency_cm-1": 191, "symmetry": "A (∥ b)", "relative_intensity": 0, "raman_active": true, "kinetic_energy": "Ge 45%, Te 35%"}, {"frequency_cm-1": 230, "symmetry": "B (⊥ b)", "relative_intensity": 10, "raman_active": true, "kinetic_energy": "Ge 66%, Te 26%"}, {"frequency_cm-1": 259, "symmetry": "B (⊥ b)", "relative_intensity": 25, "raman_active": true, "kinetic_energy": "S 91%", "motion": "stretches Cu–S"}, {"frequency_cm-1": 278, "symmetry": "A (∥ b)", "relative_intensity": 80, "raman_active": true, "kinetic_energy": "S 87%", "motion": "stretches Cu–S"}, {"frequency_cm-1": 285, "symmetry": "A (∥ b)", "relative_intensity": 1, "raman_active": true, "kinetic_energy": "S 86%", "motion": "stretches Cu–S"}, {"frequency_cm-1": 291, "symmetry": "B (⊥ b)", "relative_intensity": 92, "raman_active": true, "kinetic_energy": "S 76%, Zn 16%"}, {"frequency_cm-1": 306, "symmetry": "A (∥ b)", "relative_intensity": 67, "raman_active": true, "kinetic_energy": "S 81%, Ge 18%", "motion": "stretches Ge–S"}, {"frequency_cm-1": 328, "symmetry": "B (⊥ b)", "relative_intensity": 100, "raman_active": true, "kinetic_energy": "S 73%, Ge 26%", "motion": "stretches Ge–S"}]}, "structure": {"cell": {"a": 12.555, "b": 5.648, "c": 5.645, "beta": 115.85}, "sites": [["Cu", "4c", 0.2497, 0, 0.3055], ["Zn", "2a", 0, 0.5293, 0], ["Ge", "2b", 0, 0.964, 0.5], ["Te", "4c", 0.1364, 0.2413, 0.8805], ["S", "4c", 0.1242, 0.7493, 0.378]], "relaxed_in": "r²SCAN", "starting_structure": "a calculated one from the Open Quantum Materials Database"}, "ground_state": {"method": "r²SCAN", "program": "dft", "energy_above_hull_meV_per_atom": 58, "magnetic_order": "none"}, "notes_on_the_results": {"notes": ["The second strongest line, at 291 cm⁻¹, is 92% as strong as the strongest, so a small error could make them change places.", "The Born charges, as means over directions and each element's atoms, are 0.76 for Cu, 2.24 for Zn, 2.65 for Ge, −1.10 for Te and −2.10 for S. A line's dipole needn't follow from the mean Born charges, since their principal values run from −1.95 to −0.32 for Te and from −3.09 to −1.27 for S."]}, "run_times": {"this_property": ["r²SCAN DFPT Γ-point phonons, permittivity and Born charges with their ground state (8 atoms, 216 k-points, further k-points of its own for the field's response): 2.4 min on 16 vCPUs (AMD EPYC)."]}}